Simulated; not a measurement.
{"material": "amorphous Sc₂O₃ on monolayer MoS₂", "family": "amorphous insulators on monolayer channels", "design": {"channel": "MoS2", "host": "Sc", "guest": null, "share": 0.2, "nitrogen": 0}, "what": "one periodic stack of amorphous Sc₂O₃ and monolayer MoS₂, with two interfaces", "formula": "Mo12Sc46H8O73S24", "method": "A stack is periodic, with one perfect trigonal prismatic sheet of 12 formula units between the two faces of a film of the insulator. The film was melted and quenched alone by the learned potential PET-MAD, with every mass set to 25 u, and four hydrogens on each face, which extra anions balance (two H₂O in an oxide). Restraints kept it within 21 Å, the anions apart, and each hydrogen on an anion near its face. That potential, with D3's dispersion, laid the sheet on the film and set the stack's height. Then r²SCAN+rVV10 relaxed its atoms for up to about eight steps at Γ, and r²SCAN at one other k-point lined up the sheet and the film's middle by the potentials at their atoms. The insulator's edges are medians over 6 cells of the glass alone, which PET-MAD quenched and r²SCAN relaxed. They are from PBE0 with 1/ε∞ of exact exchange, in one snapshot of PET-MAD's zero-point and 300 K vibrations. The sheet is cut from the 2H crystal, as r²SCAN+rVV10 relaxes that. Its edges are the free sheet's in HSE06, each moved as spin–orbit coupling moves r²SCAN's. The code is our DFT code, but for the crystal, the spin–orbit shifts and the glass's ε∞, which are VASP's.", "check_against_measurements": {"summary": "This method failed its check, against 20 barriers for holes by photoemission on MoS₂ and WS₂ of one or more layers. A change of insulator was 1.31 eV off (root mean square), where 0.5 was allowed and predicting no change gives 1.28. The values were 1.0 eV off, and the worst, one each of TiO₂ and ZnO, 2.5 eV. Three changes of channel on silica were 0.95 eV off, against 0.57. Six conduction edges by internal photoemission were from 0.4 eV too low to 1.4 eV too high. These figures are from before hydrogen was tethered to the anions in the melt. The channel's gap, which the barrier for electrons subtracts, is unchecked, as are the density, the permittivity and the bonds.", "properties": {}}, "caveats": ["The barriers rest on the dipoles of the film's faces, which the potential and the assumed amount of hydrogen set, and the standard errors leave that out. The potential feels no long-range field, and nothing keeps a film unpolarised. So a stack's barriers are for the film's middle, between faces whose own can differ by 2 eV. An insulator that is grown on a sheet may meet it quite differently, and its screening of the sheet's gap isn't included.", "A stack has a gap if r²SCAN gives it over 0.3 eV at its one k-point. The others are averaged in, and the mean is unsound if they are the majority.", "By our own rule, a cell is partly crystallised if its cations' strongest Bragg peak is over half a perfect crystal's. Glassy ones have 0.15 to 0.4 of it, and some lie between.", "The hybrid's gaps of these glasses can miss those of real films by about 2 eV either way. Silica's is 9.9 eV against a measured 8.9 (Afanas'ev and Stesmans, 2000).", "The quick quench leaves defects in some films, such as molecules of water, or silicon with under four anions."], "this_stack": {"electron_barrier_ev": 2.41, "hole_barrier_ev": 1.278, "r2scan_gap_at_one_k_point_ev": 2.041}, "mean_of_all_stacks": {"electron_barrier_ev": 2.742, "hole_barrier_ev": 0.947, "percent_with_a_gap": 100.0}, "partly_crystallised": false, "strongest_bragg_peak_of_the_cations": 0.284, "closest_pair_across_without_hydrogen": {"atoms": "S–O", "angstrom": 2.89}, "hydrogens_on_no_anion": 0, "oxygens_with_two_or_more_hydrogens": 0, "quench_ps": 14.7, "structure_from_learned_potential": {"lattice_angstrom": [[11.0, 0.0, 0.0], [-5.5, 9.526, 0.0], [0.0, 0.0, 22.439]], "sites_fractional": [["Mo", 0.1499, 0.669, 0.0729], ["S", 0.8168, 0.3335, 0.0033], ["S", 0.8163, 0.3337, 0.1417], ["Mo", 0.3188, 0.0017, 0.0746], ["S", 0.9843, 0.6679, 0.0035], ["S", 0.9841, 0.667, 0.1427], ["Mo", 0.1512, 0.1672, 0.0733], ["S", 0.8181, 0.8338, 0.0034], ["S", 0.8163, 0.8329, 0.1422], ["Mo", 0.3187, 0.5008, 0.0716], ["S", 0.9849, 0.1667, 0.0032], ["S", 0.9835, 0.1667, 0.1417], ["Mo", 0.4837, 0.8344, 0.0731], ["S", 0.1507, 0.5018, 0.0031], ["S", 0.1527, 0.5033, 0.1396], ["Mo", 0.4836, 0.3335, 0.0729], ["S", 0.1519, 0.0004, 0.0047], ["S", 0.1506, 0.9999, 0.1432], ["Mo", 0.6506, 0.6671, 0.0724], ["S", 0.317, 0.3322, 0.0031], ["S", 0.3178, 0.3351, 0.1421], ["Mo", 0.8172, 0.0, 0.0726], ["S", 0.4846, 0.6687, 0.0029], ["S", 0.485, 0.6679, 0.1412], ["Mo", 0.6504, 0.1673, 0.0729], ["S", 0.3165, 0.8357, 0.0058], ["S", 0.3172, 0.8335, 0.1432], ["Mo", 0.8179, 0.5011, 0.073], ["S", 0.4839, 0.1669, 0.0041], ["S", 0.4863, 0.1698, 0.143], ["Mo", 0.984, 0.8328, 0.0735], ["S", 0.6504, 0.4999, 0.0035], ["S", 0.6498, 0.5009, 0.1417], ["Mo", 0.9832, 0.3333, 0.0722], ["S", 0.6505, 0.0009, 0.0036], ["S", 0.6505, 0.0011, 0.142], ["O", 0.3249, 0.6372, 0.7952], ["O", 0.6643, 0.5328, 0.7742], ["O", 0.1913, 0.4095, 0.6334], ["Sc", 0.7771, 0.9101, 0.454], ["O", 0.8307, 0.3178, 0.4599], ["O", 0.6263, 0.4562, 0.6503], ["O", 0.3216, 0.5626, 0.2667], ["O", 0.3797, 0.8344, 0.8761], ["Sc", 0.3367, 0.62, 0.4542], ["Sc", 0.8908, 0.4848, 0.5154], ["O", 0.6864, 0.8251, 0.7252], ["Sc", 0.9884, 0.8978, 0.7973], ["O", 0.9621, 0.0313, 0.8438], ["O", 0.7682, 0.6161, 0.3661], ["O", 0.0787, 0.3264, 0.7473], ["Sc", 0.1056, 0.0218, 0.419], ["O", 0.3457, 0.5783, 0.5506], ["Sc", 0.9475, 0.0254, 0.5656], ["O", 0.8297, 0.2107, 0.3424], ["O", 0.7085, 0.0483, 0.44], ["Sc", 0.6244, 0.5591, 0.4294], ["O", 0.4608, 0.5474, 0.7117], ["Sc", 0.5955, 0.2605, 0.6487], ["O", 0.6038, 0.6618, 0.6131], ["O", 0.509, 0.2193, 0.7419], ["O", 0.8168, 0.5171, 0.2479], ["Sc", 0.2937, 0.3372, 0.3864], ["O", 0.0127, 0.5296, 0.6685], ["Sc", 0.6917, 0.6509, 0.7002], ["O", 0.8979, 0.7223, 0.8537], ["O", 0.7001, 0.4637, 0.4839], ["O", 0.498, 0.8681, 0.301], ["O", 0.7373, 0.9545, 0.5434], ["O", 0.2284, 0.1349, 0.3476], ["O", 0.4408, 0.5489, 0.3994], ["Sc", 0.1522, 0.5202, 0.3203], ["O", 0.4347, 0.9126, 0.7449], ["Sc", 0.4912, 0.6922, 0.3225], ["O", 0.4783, 0.3206, 0.4144], ["O", 0.9539, 0.183, 0.508], ["Sc", 0.0089, 0.6925, 0.3778], ["O", 0.902, 0.7308, 0.7234], ["Sc", 0.1336, 0.9505, 0.2869], ["O", 0.4571, 0.3909, 0.5531], ["O", 0.8033, 0.3757, 0.8107], ["Sc", 0.6664, 0.5155, 0.2891], ["O", 0.0838, 0.0756, 0.7394], ["O", 0.9752, 0.4962, 0.3544], ["O", 0.2566, 0.0176, 0.5177], ["O", 0.1886, 0.776, 0.5907], ["O", 0.0809, 0.6449, 0.7844], ["O", 0.9098, 0.1309, 0.6414], ["O", 0.9602, 0.9172, 0.4878], ["Sc", 0.8638, 0.5704, 0.7929], ["Sc", 0.473, 0.3872, 0.753], ["Sc", 0.4737, 0.7404, 0.7282], ["Sc", 0.6737, 0.5556, 0.5626], ["O", 0.439, 0.3761, 0.2946], ["Sc", 0.3872, 0.9623, 0.4654], ["O", 0.1481, 0.1759, 0.5835], ["Sc", 0.1176, 0.2251, 0.6759], ["O", 0.3221, 0.2541, 0.6751], ["Sc", 0.6741, 0.2027, 0.778], ["Sc", 0.405, 0.4625, 0.6272], ["Sc", 0.6504, 0.2817, 0.4203], ["Sc", 0.0243, 0.741, 0.6543], ["O", 0.2098, 0.9313, 0.6858], ["O", 0.2178, 0.8928, 0.4101], ["O", 0.671, 0.8277, 0.3765], ["Sc", 0.9119, 0.3319, 0.6355], ["Sc", 0.1943, 0.5947, 0.6015], ["Sc", 0.6565, 0.0143, 0.3526], ["O", 0.3403, 0.0243, 0.275], ["O", 0.6476, 0.6878, 0.2744], ["O", 0.1338, 0.7566, 0.301], ["Sc", 0.4, 0.2356, 0.4979], ["O", 0.8875, 0.6349, 0.5762], ["Sc", 0.0574, 0.8121, 0.5259], ["Sc", 0.2719, 0.8186, 0.8062], ["O", 0.1908, 0.9472, 0.8109], ["Sc", 0.8175, 0.8445, 0.3148], ["O", 0.2945, 0.6785, 0.6801], ["Sc", 0.7307, 0.0127, 0.6904], ["O", 0.1647, 0.4305, 0.4515], ["O", 0.755, 0.2996, 0.5816], ["O", 0.3071, 0.265, 0.8037], ["O", 0.2991, 0.6778, 0.3727], ["O", 0.0043, 0.3566, 0.2533], ["O", 0.0305, 0.4381, 0.5578], ["Sc", 0.1394, 0.5316, 0.738], ["Sc", 0.2376, 0.0594, 0.6102], ["Sc", 0.8393, 0.3779, 0.292], ["O", 0.222, 0.224, 0.4618], ["O", 0.5433, 0.1567, 0.4917], ["Sc", 0.5522, 0.7774, 0.5605], ["Sc", 0.4322, 0.1875, 0.3259], ["Sc", 0.9755, 0.1607, 0.2967], ["O", 0.4362, 0.0884, 0.617], ["O", 0.7317, 0.2116, 0.6912], ["Sc", 0.3715, 0.8989, 0.6578], ["O", 0.9937, 0.001, 0.2617], ["O", 0.4947, 0.0613, 0.3798], ["Sc", 0.9617, 0.2583, 0.4184], ["Sc", 0.1501, 0.3384, 0.5317], ["Sc", 0.7347, 0.1426, 0.518], ["O", 0.6512, 0.6973, 0.4939], ["O", 0.1245, 0.3296, 0.346], ["O", 0.9918, 0.8626, 0.3567], ["O", 0.5507, 0.8884, 0.6388], ["O", 0.0133, 0.6572, 0.4678], ["O", 0.7541, 0.071, 0.7806], ["O", 0.647, 0.3217, 0.3279], ["Sc", 0.103, 0.2069, 0.8097], ["Sc", 0.2838, 0.0937, 0.7488], ["O", 0.9437, 0.0644, 0.3872], ["O", 0.7674, 0.9995, 0.2775], ["Sc", 0.3299, 0.8689, 0.3322], ["O", 0.0238, 0.9036, 0.6039], ["O", 0.4341, 0.8189, 0.4926], ["H", 0.3822, 0.3816, 0.2631], ["H", 0.0319, 0.3812, 0.2123], ["H", 0.3369, 0.5732, 0.2244], ["H", 0.7175, 0.9651, 0.2405], ["H", 0.8357, 0.7162, 0.885], ["H", 0.7947, 0.0328, 0.8083], ["H", 0.3458, 0.6448, 0.8374], ["H", 0.3954, 0.8836, 0.913]]}, "structure_after_r2scan": {"lattice_angstrom": [[11.0, 0.0, 0.0], [-5.5, 9.526, 0.0], [0.0, 0.0, 22.439]], "sites_fractional": [["Mo", 0.1308, 0.6694, 0.0649], ["S", 0.798, 0.3354, 0.9949], ["S", 0.7982, 0.334, 0.134], ["Mo", 0.2983, 0.0021, 0.0653], ["S", 0.9645, 0.6679, 0.9954], ["S", 0.9645, 0.6687, 0.135], ["Mo", 0.1314, 0.1678, 0.0644], ["S", 0.7989, 0.8344, 0.9945], ["S", 0.7979, 0.835, 0.134], ["Mo", 0.2989, 0.5016, 0.0636], ["S", 0.9652, 0.168, 0.9943], ["S", 0.964, 0.1665, 0.1335], ["Mo", 0.4636, 0.8348, 0.0644], ["S", 0.1313, 0.5025, 0.9945], ["S", 0.133, 0.5027, 0.1326], ["Mo", 0.465, 0.3351, 0.0643], ["S", 0.1319, 0.0011, 0.9949], ["S", 0.132, 0.0015, 0.1346], ["Mo", 0.6319, 0.6684, 0.0642], ["S", 0.298, 0.3342, 0.9944], ["S", 0.2982, 0.3352, 0.1339], ["Mo", 0.798, 0.001, 0.0638], ["S", 0.4653, 0.6691, 0.9943], ["S", 0.4652, 0.6687, 0.1332], ["Mo", 0.6316, 0.1685, 0.0644], ["S", 0.2955, 0.8353, 0.9962], ["S", 0.2981, 0.8352, 0.1351], ["Mo", 0.7984, 0.5018, 0.0653], ["S", 0.4645, 0.1678, 0.9949], ["S", 0.466, 0.1697, 0.1344], ["Mo", 0.9651, 0.8348, 0.0647], ["S", 0.6324, 0.5017, 0.9949], ["S", 0.631, 0.5018, 0.1343], ["Mo", 0.9644, 0.334, 0.064], ["S", 0.6308, 0.0017, 0.9948], ["S", 0.6313, 0.0011, 0.1338], ["O", 0.3308, 0.6373, 0.7974], ["O", 0.6718, 0.5336, 0.7777], ["O", 0.1955, 0.4091, 0.6368], ["Sc", 0.7819, 0.9107, 0.4567], ["O", 0.8359, 0.3193, 0.4618], ["O", 0.6344, 0.4582, 0.6536], ["O", 0.3275, 0.5575, 0.2661], ["O", 0.4058, 0.8425, 0.8784], ["Sc", 0.3386, 0.6193, 0.4556], ["Sc", 0.895, 0.4833, 0.5187], ["O", 0.6928, 0.8258, 0.7266], ["Sc", 0.9987, 0.8983, 0.8007], ["O", 0.9714, 0.0311, 0.8474], ["O", 0.7735, 0.6129, 0.3673], ["O", 0.0855, 0.3261, 0.7507], ["Sc", 0.1108, 0.0209, 0.423], ["O", 0.3486, 0.5779, 0.5525], ["Sc", 0.9516, 0.0251, 0.5687], ["O", 0.834, 0.209, 0.344], ["O", 0.7154, 0.0499, 0.4421], ["Sc", 0.6298, 0.5601, 0.4315], ["O", 0.4682, 0.5481, 0.7149], ["Sc", 0.6009, 0.2612, 0.6511], ["O", 0.6066, 0.6606, 0.6157], ["O", 0.516, 0.2206, 0.7442], ["O", 0.8086, 0.5024, 0.2447], ["Sc", 0.2961, 0.3373, 0.3899], ["O", 0.0181, 0.5299, 0.6718], ["Sc", 0.6981, 0.6505, 0.7035], ["O", 0.9032, 0.7224, 0.8573], ["O", 0.7041, 0.4638, 0.4865], ["O", 0.5019, 0.8653, 0.3039], ["O", 0.7409, 0.9556, 0.5462], ["O", 0.2316, 0.1356, 0.3509], ["O", 0.4457, 0.5491, 0.4022], ["Sc", 0.1552, 0.5202, 0.3187], ["O", 0.4367, 0.9118, 0.7475], ["Sc", 0.4951, 0.6892, 0.3251], ["O", 0.4822, 0.3207, 0.4173], ["O", 0.9579, 0.1828, 0.5101], ["Sc", 0.0085, 0.6877, 0.3799], ["O", 0.9092, 0.7312, 0.7269], ["Sc", 0.1381, 0.9515, 0.2922], ["O", 0.4626, 0.3884, 0.5573], ["O", 0.8131, 0.3762, 0.8117], ["Sc", 0.6689, 0.5122, 0.2903], ["O", 0.0927, 0.0763, 0.7432], ["O", 0.9777, 0.4944, 0.3532], ["O", 0.2602, 0.0166, 0.5193], ["O", 0.1946, 0.7766, 0.5932], ["O", 0.0895, 0.6475, 0.7884], ["O", 0.9156, 0.1313, 0.6445], ["O", 0.9642, 0.9173, 0.4909], ["Sc", 0.8715, 0.5713, 0.796], ["Sc", 0.4795, 0.3882, 0.7568], ["Sc", 0.4803, 0.7412, 0.7298], ["Sc", 0.6787, 0.5561, 0.5656], ["O", 0.4429, 0.3776, 0.2981], ["Sc", 0.3928, 0.9631, 0.4672], ["O", 0.153, 0.1756, 0.5865], ["Sc", 0.1232, 0.2249, 0.6794], ["O", 0.3289, 0.2563, 0.6784], ["Sc", 0.6802, 0.2033, 0.7802], ["Sc", 0.4089, 0.4613, 0.6308], ["Sc", 0.6551, 0.284, 0.4232], ["Sc", 0.0303, 0.742, 0.6576], ["O", 0.2144, 0.9319, 0.6879], ["O", 0.2237, 0.8947, 0.411], ["O", 0.6752, 0.8255, 0.3792], ["Sc", 0.9174, 0.3318, 0.6387], ["Sc", 0.1986, 0.5939, 0.6042], ["Sc", 0.6605, 0.0138, 0.3552], ["O", 0.344, 0.0253, 0.2779], ["O", 0.6525, 0.6869, 0.2765], ["O", 0.1361, 0.7562, 0.3031], ["Sc", 0.4054, 0.2355, 0.5009], ["O", 0.8936, 0.6355, 0.5789], ["Sc", 0.0606, 0.8099, 0.5291], ["Sc", 0.2827, 0.8187, 0.8114], ["O", 0.2014, 0.9468, 0.8139], ["Sc", 0.8221, 0.8434, 0.3176], ["O", 0.2995, 0.6776, 0.6826], ["Sc", 0.7351, 0.0127, 0.6925], ["O", 0.1689, 0.4279, 0.4536], ["O", 0.7603, 0.3, 0.5842], ["O", 0.3149, 0.2645, 0.8076], ["O", 0.2998, 0.6725, 0.3729], ["O", 0.0038, 0.3502, 0.2524], ["O", 0.0349, 0.4372, 0.5607], ["Sc", 0.1449, 0.5316, 0.7412], ["Sc", 0.2426, 0.0591, 0.6124], ["Sc", 0.8391, 0.3715, 0.2925], ["O", 0.2265, 0.224, 0.4651], ["O", 0.5492, 0.1569, 0.494], ["Sc", 0.5559, 0.7757, 0.5625], ["Sc", 0.4355, 0.1879, 0.3294], ["Sc", 0.9801, 0.1592, 0.2998], ["O", 0.441, 0.0885, 0.6195], ["O", 0.737, 0.2108, 0.6936], ["Sc", 0.3748, 0.8971, 0.6601], ["O", 0.9986, 0.9998, 0.2638], ["O", 0.499, 0.061, 0.382], ["Sc", 0.966, 0.2595, 0.4207], ["Sc", 0.1546, 0.3368, 0.5342], ["Sc", 0.7389, 0.1426, 0.5205], ["O", 0.6561, 0.6973, 0.4968], ["O", 0.1298, 0.3323, 0.347], ["O", 0.9943, 0.8612, 0.3606], ["O", 0.5544, 0.8866, 0.6419], ["O", 0.0167, 0.6559, 0.4698], ["O", 0.7535, 0.0664, 0.7836], ["O", 0.6507, 0.3215, 0.3307], ["Sc", 0.1112, 0.2068, 0.8126], ["Sc", 0.2929, 0.0937, 0.7517], ["O", 0.9494, 0.0653, 0.3894], ["O", 0.7709, 0.998, 0.2795], ["Sc", 0.3334, 0.8679, 0.3345], ["O", 0.0286, 0.9034, 0.6066], ["O", 0.4397, 0.8189, 0.4929], ["H", 0.3842, 0.3944, 0.271], ["H", 0.0323, 0.3751, 0.2115], ["H", 0.3518, 0.5829, 0.2249], ["H", 0.7154, 0.9509, 0.245], ["H", 0.8322, 0.7179, 0.8837], ["H", 0.8003, 0.0336, 0.8107], ["H", 0.3557, 0.6355, 0.8385], ["H", 0.4682, 0.9143, 0.9053]]}, "definitions": "The barrier for holes is the channel's valence edge less the insulator's, and that for electrons is the insulator's conduction edge less the channel's. By our own rule, the glass's valence edge passes over one filled level for every 20 anions, which in oxides usually puts it 0.2 to 0.7 eV under the highest, and with nitrogen can put it further. Its conduction edge passes over up to as many empty levels that are spread over fewer than ten atoms.", "run_times": ["r²SCAN and HSE06 on the channel in our DFT code, 2 runs (3 to 12 atoms): 8 to 30 s each on 16 vCPUs (AMD EPYC, Intel Xeon).", "melt, quench and vibrations of the glass with PET-MAD, 6 runs (105 atoms): 959 to 2,937 s each on 4 vCPUs (AMD EPYC, Intel Xeon).", "r²SCAN relaxation of the glass in our DFT code, 6 runs (105 atoms): 75 to 466 s each on 16 vCPUs (AMD EPYC, Intel Xeon).", "levels of the glass in our DFT code, once with HSE06 and twice with dielectric-dependent PBE0, 6 runs (105 atoms): 253 to 497 s each on 16 vCPUs (AMD EPYC).", "melt and quench of the film with PET-MAD, 16 runs (127 atoms): 1,315 to 2,535 s each on 4 vCPUs (AMD EPYC, Intel Xeon).", "relaxation of the sheet on the film with PET-MAD and D3, 16 runs (163 atoms): 254 to 570 s each on 4 vCPUs (AMD EPYC, Intel Xeon).", "r²SCAN+rVV10 relaxation of the stack in our DFT code, 16 runs (163 atoms): 51 to 267 s each on 16 vCPUs (AMD EPYC, Intel Xeon)."]}